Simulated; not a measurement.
{"formula": "K2Tl2PtO6", "space_group": "C2/m", "property": "elastic stiffness", "method": {"name": "r²SCAN, from the stresses under strains of about 1% with the atoms relaxed, at 0 K", "program": "dft", "known_error": "In our tests of r²SCAN on semiconductors and insulators without moments, the bulk modulus was typically 6% from the measured one (167 crystals), and the shear modulus 4%, mostly too high (57)."}, "notes": ["The constants are the independent ones, in Voigt's notation, with x along a and y in the plane of a and b.", "The first three moduli are a polycrystal's, as Hill's means of Reuss's and Voigt's bounds, and they give the sound speeds and the Debye temperature. The hydrostatic bulk modulus is a single crystal's, in the limit of zero pressure. The minimum conductivity is Cahill's estimate of what vibrations alone would carry in the same solid fully disordered, at high temperature, and isn't the crystal's.", "An elastically stable crystal can still have unstable vibrations.", "The values leave out spin–orbit coupling.", "The remaining notes are on the crystal's structure and ground state.", "In our tests on compounds of Rh, Ir, Pd, Pt or Au with oxygen or a halogen, the gap in r²SCAN was typically 30 to 50% narrower than HSE06's, which may itself be too wide."], "values": {"bulk_modulus_GPa": 71.3, "shear_modulus_GPa": 33.1, "young_modulus_GPa": 86.0, "poisson_ratio": 0.3, "elastically_stable": true, "elastic_constants_GPa": {"C11": 170, "C12": 69.8, "C13": 34.2, "C22": 172, "C23": 28.0, "C33": 89.9, "C44": 15.5, "C55": 23.3, "C66": 48.7, "C15": -5.7, "C25": -0.9, "C35": -6.6, "C46": 3.6}, "density_g_per_cm3": 7.31, "hydrostatic_bulk_modulus_GPa": 65.3, "bulk_modulus_bounds_GPa": [65.3, 77.3], "shear_modulus_bounds_GPa": [28.7, 37.5], "universal_anisotropy_index": 1.7, "bulk_over_shear_modulus": 2.16, "young_moduli_along_x_y_z_GPa": [135, 141, 80.3], "linear_compressibilities_along_x_y_z_per_TPa": [2.83, 3.16, 9.32], "longitudinal_sound_speed_km_per_s": 3.98, "transverse_sound_speed_km_per_s": 2.13, "mean_sound_speed_km_per_s": 2.38, "debye_temperature_K": 280, "minimum_lattice_thermal_conductivity_W_per_m_K": 0.72}, "structure": {"cell": {"a": 5.843, "b": 9.894, "c": 6.423, "beta": 107.74}, "sites": [["K", "4g", 0, 0.1696, 0], ["Tl", "4h", 0, 0.3353, 0.5], ["Pt", "2c", 0, 0, 0.5], ["O", "4i", 0.232, 0, 0.3236], ["O", "8j", 0.206, 0.1491, 0.6782]], "relaxed_in": "r²SCAN", "starting_structure": "a calculated one from the Alexandria database"}, "ground_state": {"method": "r²SCAN", "program": "dft", "energy_above_hull_meV_per_atom": 0, "magnetic_order": "none"}, "run_times": {"this_property": ["r²SCAN relaxation in a fixed cell for the elastic constants, 9 runs (11 atoms, 100 k-points): from 6 s (2 steps) to 13 s (4 steps) on 16 vCPUs (Intel Xeon), summing to 1.7 min."]}}